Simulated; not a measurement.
{"film": "amorphous In–Ga–Zn oxide (In:Ga:Zn = 1:1:2)", "defect": "one H in an oxygen vacancy", "method": "Plane-wave PAW DFT in VASP 6.6.1, with the potentials In_d, Ga_d_GW, Zn, O and H, at 450 eV, in a periodic amorphous cell of about 72 metal atoms, made self-consistent at the one k-point (¼, ¼, ¼). Each run begins with a rough one in PBEsol, which in a charged cell gives a BRMIX warning, as it starts from neutral atoms. Every run is a single point at a structure that r²SCAN relaxed in our DFT code, in a cell that a learned potential had quenched. A defect's structure is a minimum from a search about one site. It needn't be the lowest there, nor its charge the stable one. The cell has one defect for about 100 O, and a uniform background cancels any charge. Its O are matched to the perfect film's by the least movement, which also names any vacant site, and a distance from the defect is from the nearest of that site and its H. r²SCAN and LAK are meta-GGAs, and HSE06 is a screened hybrid. A shift is a core electron's binding energy, as XPS sees it, less its element's mean in the perfect cell. An initial-state shift has no hole, and is that of the depth of r²SCAN's 1s level, for the metals too. A shift with the hole comes from the cost in total energy of taking an electron from one atom's O 1s, In 3d, Ga 2p or Zn 2p shell and out of the cell, while the valence electrons relax, without spin, and the atoms and the other core electrons are held. That cost less the 1s level's depth is set against its mean over eight O, or two atoms of that metal, drawn at random from the perfect cell, and the difference is added to the initial-state shift. A defect's cell is aligned with the perfect one on the levels of the half of the atoms that lie furthest from the defect. The atoms described are any hydroxyl's O, the nearest metal to any H on metal and, where electrons are trapped, the nearby metal or pair of metals whose spheres gain most s electrons in r²SCAN. Beside an H, those must also match the metals that hold the electrons in our DFT code. If that leaves no O or no metal, the most changed one is added, which is that within 4 Å whose 1s level the defect moves most, up or down. In, Ga and Zn count as bonded to O within 2.65, 2.35 and 2.5 Å, and to H within 2.45, 2.2 and 2.25, and H to O within 1.3.", "film's_making": "The film is modelled by 8 cubic, periodic and stoichiometric cells of 162 atoms, with no surface and no hydrogen of their own. A learned potential cooled each from a melt, at 30 K/ps from 1,900 to 700 K, at no pressure. Most compositions were cooled more slowly, but those like this one then tend to crystallise. r²SCAN relaxed the cells to zero pressure, though a cube keeps a shear stress of about 1 GPa, and aged them: it put a vacancy (neutral, and +2) or a proton at each O, or a hydride beside each metal atom, relaxed, undid that and relaxed again, and kept any form that was over 0.04 eV lower with no O–O or metal–metal bond. A wider search can still find lower ones. A sputtered or ALD film isn't made so, and its structure may differ.", "known_errors": "An initial-state shift can have the wrong sign beside a defect: in our first 450 or so defects, r²SCAN's hole added 0.4 to 1.0 eV at a hydroxyl, and took 0.3 to 1.0 eV from a metal with trapped electrons, 0.2 ± 0.1 from a hydride's metal and 0.1 ± 0.2 from an O beside a vacancy. Beside a charged defect that was alone, with no free carriers, the shifts would be roughly 0.2 eV higher for each positive charge and lower for each negative one, which can be 100% of them, and that isn't added. The few drawn atoms leave the zero of the shifts with a hole unsure by about 0.04 eV, or 8% of a shift of 0.5 eV. In five defects' cells, a cutoff of 600 eV or four k-points moved r²SCAN's shifts by at most 0.01 eV, or 2% of their mean size. Between gases, such shifts were within about 5% of those of PySCF with all electrons, though each metal had only two or three gases. No larger cell was tried, and no second code has repeated a film.", "lab_check": "Against hydroxyls' measured O 1s shifts in eight crystalline hydroxides and oxyhydroxides, r²SCAN's were 14% (0.16 eV) off on average, mostly too small, which passes our bar of 25%. LAK's and HSE06's were 12% off. In amorphous InGaZnO₄, ZnGa₂O₄ and ZnAl₂O₄, seven separations of O 1s from a metal's line, less the same in that metal's own oxide, were 92% (0.23 eV) off in r²SCAN, which misses that bar, though the sources themselves scatter by 0.1 to 0.3 eV. The shifts of metal–metal bonds in GaSe and InSe had the right sign and were 33% too small, but are too few for a test. No shift at a vacancy or a hydride was checked.", "series": "XPS shifts: single H atoms in oxygen vacancies in amorphous In–Ga–Zn oxide (In:Ga:Zn = 1:1:2)", "cell": {"name": "cell 2, site 115", "atoms_with_no_defect": "In18 Ga18 Zn36 O90", "side_Å": 12.79, "film's_density_g/cm³": 5.67}, "charge": "−1", "hydrogen_is": "H on metal", "metals_about_the_vacant_site_in_the_perfect_film": "InGaZn2", "atoms_within_4_Å_of_the_defect_or_described_below,_by_their_numbers_in_this_cell,_xyz_in_Å": "the vacant site: 0.00 -0.39 -0.12; H 161: 0.00 0.00 0.00; Zn 44: 1.23 0.45 1.00; Zn 42: -0.69 1.10 -1.07; In 12: -0.69 -1.79 1.87; O 139: -1.51 -0.28 -2.20; O 111: 0.61 -0.20 2.76; Ga 18: 0.00 -1.14 -2.89; O 88: 0.33 -3.20 0.79; O 119: 1.63 -0.39 -2.64; O 112: 1.93 2.25 0.57; O 90: 0.45 2.25 -2.19; O 142: -0.89 2.43 1.90; O 120: -2.55 -2.36 0.73; O 117: 0.09 -2.87 -2.35; In 3: -3.23 -0.37 0.81; O 124: 2.53 -2.50 -0.73; O 123: 3.03 -0.29 1.42; O 121: -2.10 -0.46 2.62; O 78: -2.00 2.56 -1.03; Ga 31: 1.14 -3.81 -0.84; Ga 22: 0.56 3.38 1.37; Ga 30: 3.16 -2.06 0.91; In 0: -1.04 1.06 3.55; In 6: -2.86 2.56 0.96", "about_this_form": ["A wider search in r²SCAN has since found a lower form at this site and charge.", "In r²SCAN this form's highest filled level lies over the conduction edge or within 0.3 eV of it, so in a larger cell the band may take its electrons.", "Its H is bonded as at charge +1, and metals nearby trap the two further electrons. Except in Ga-rich films with no In, such forms nearly always lie over their site's form at +1 in HSE06, even with the Fermi level at the conduction edge.", "The film doesn't go back once this defect is undone, so its changes include a lasting rearrangement."], "atoms": [{"line": "O 1s of atom 78", "is": "the most changed O within 4 Å", "neighbours_(and_how_many_O_each_metal_has)": "Zn at 1.92 Å (4 O), Zn at 1.96 Å (3 O), In at 2.17 Å (5 O), In at 2.29 Å (6 O)", "from_the_defect_Å": 3.41, "in_the_perfect_film": "Zn at 1.93 Å (4 O), Zn at 2.01 Å (4 O), Zn at 2.03 Å (4 O), In at 2.11 Å (5 O)", "moved_from_there_Å": 1.44, "initial-state_shift_in_r²SCAN_eV": -0.04, "of_which_the_change_from_the_perfect_film_eV": -0.42, "shift_with_the_hole_eV": {"r²SCAN": -0.36, "LAK": -0.43, "HSE06": -0.42}}, {"line": "Zn 2p of atom 44", "is": "the nearest metal to an H on metal", "neighbours": "O at 1.97, 1.97 and 1.99 Å; H at 1.65 Å; nearest metal Zn at 2.78 Å", "from_the_defect_Å": 1.65, "in_the_perfect_film": "O at 1.94, 1.97, 2.00 and 2.03 Å; nearest metal Zn at 2.69 Å", "moved_from_there_Å": 0.16, "initial-state_shift_in_r²SCAN_eV": 0.81, "of_which_the_change_from_the_perfect_film_eV": 0.73, "shift_with_the_hole_eV": {"r²SCAN": 0.48, "LAK": 0.47, "HSE06": 0.49}}, {"line": "In 3d of atom 3", "is": "a metal with a share of the trapped electrons", "neighbours": "O at 2.10, 2.14, 2.20 and 2.43 Å; nearest metal Zn at 2.76 Å", "from_the_defect_Å": 3.35, "in_the_perfect_film": "O at 2.08, 2.10, 2.12, 2.12 and 2.13 Å; nearest metal Zn at 3.04 Å", "moved_from_there_Å": 2.53, "s_electrons_gained_in_r²SCAN": 0.17, "initial-state_shift_in_r²SCAN_eV": 0.1, "of_which_the_change_from_the_perfect_film_eV": -0.11, "shift_with_the_hole_eV": {"r²SCAN": -0.57, "LAK": -0.59, "HSE06": -0.62}}, {"line": "In 3d of atom 6", "is": "a metal with a share of the trapped electrons", "neighbours": "O at 2.16, 2.17, 2.19, 2.20 and 2.61 Å; nearest metal In at 2.96 Å", "from_the_defect_Å": 3.96, "in_the_perfect_film": "O at 2.06, 2.11, 2.11, 2.26 and 2.29 Å; nearest metal Zn at 3.10 Å", "moved_from_there_Å": 0.42, "s_electrons_gained_in_r²SCAN": 0.05, "initial-state_shift_in_r²SCAN_eV": 0.51, "of_which_the_change_from_the_perfect_film_eV": 0.03, "shift_with_the_hole_eV": {"r²SCAN": 0.0, "LAK": -0.01, "HSE06": 0.0}}], "other_atoms_within_4_Å": {"columns": "the atom (and its neighbours), its distance from the defect in Å, its initial-state shift in r²SCAN, and the change in that from the perfect film, in eV", "rows": ["Zn 42 (3 O and 1 H, was 4 O) 1.69 0.65 0.69", "In 12 (5 O, was 6 O) 2.53 0.13 0.36", "O 139 (InGaZn2) 2.57 0.08 0.33", "O 111 (In2Zn2) 2.83 0.02 0.21", "Ga 18 (4 O) 2.87 0.11 0.53", "O 88 (In2Ga) 2.97 -0.65 0.42", "O 119 (InGaZn) 3.00 -0.43 0.29", "O 112 (InGaZn2) 3.02 0.24 0.14", "O 90 (In3Zn, was In2Zn) 3.18 -0.01 0.39", "O 142 (In2Ga) 3.22 0.16 0.05", "O 120 (In2Ga, was In2GaZn) 3.33 -0.07 -0.26", "O 117 (InGa2) 3.34 -0.06 0.35", "O 124 (Ga2Zn) 3.35 -0.38 0.11", "O 123 (GaZn2) 3.35 0.23 0.05", "O 121 (In3) 3.39 -0.57 -0.30", "Ga 31 (6 O) 3.67 -0.26 0.49", "Ga 22 (4 O) 3.69 0.12 0.20", "Ga 30 (4 O) 3.72 0.00 0.09", "In 0 (5 O, was 6 O) 3.85 0.10 0.13"]}, "initial-state_shifts_in_r²SCAN_of_the_cell's_89_O": {"mean_change_from_the_perfect_film_of_the_13_within_4_Å_eV": 0.11, "greatest_eV": {"here": 1.03, "at_the_same_sites_in_the_perfect_film": 0.83}, "number_over_+0.8_eV": {"here": 3, "at_the_same_sites_in_the_perfect_film": 2}}, "rough_addition_to_the_shifts_beside_the_defect_if_it_were_alone,_with_no_background_or_free_carriers,_as_a_point_charge_in_the_film's_calculated_static_permittivity_eV": -0.23, "mean_seconds_for_one_hole_on_16_vCPUs,_with_the_last_two_starting_from_r²SCAN's_orbitals": {"the start in PBEsol": 260, "r²SCAN": 422, "LAK": 474, "HSE06": 2436}, "run_times": ["r²SCAN ground state, with core levels and field gradients, in VASP, 2 runs (162 atoms): 464 to 608 s each on 16 vCPUs (AMD EPYC, Intel Xeon).", "single points with a core hole in r²SCAN, then LAK, then HSE06, in VASP, 4 runs (162 atoms): 2,926 to 4,131 s each on 16 vCPUs (AMD EPYC, Intel Xeon).", "LAK ground state, with core levels and field gradients, in VASP (162 atoms): 975 s on 16 vCPUs (Intel Xeon).", "HSE06 ground state, with core levels and field gradients, in VASP (162 atoms): 3,320 s on 16 vCPUs (AMD EPYC)."]}